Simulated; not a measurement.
{"formula": "Cr3Ge", "space_group": "Pm-3n", "property": "vacancy", "of": {"defect": "Cr vacancy", "charge": 0}, "method": {"name": "r²SCAN supercell, relaxed in a fixed cell", "program": "dft", "known_error": "In 25 pure metals the vacancy's energy was 0.3 eV from the measured one on average and up to 1.1 eV off; no alloy or metallic compound was checked, and of magnetic compounds only two oxides, whose O vacancies were 0.3 and 0.9 eV too high."}, "notes": ["It is in an antiferromagnetic supercell of 64 atoms that repeats every 9.4 Å.", "The remaining notes are on the crystal's structure and ground state.", "r²SCAN puts the magnetic metals Cr, Fe and Co too low in energy beside many of their compounds, so one that has been made can seem unstable, most of all where that element is among its competing phases.", "r²SCAN can give a metal moments that are too large, or that the real one lacks, and can choose the wrong order."], "caution": "Some of these results are doubtful; see the notes after them.", "structure": {"cell": {"a": 4.676}, "sites": [["Cr", "6c", 0.25, 0, 0.5], ["Ge", "2a", 0, 0, 0]], "relaxed_in": "r²SCAN", "starting_structure": "a calculated one from the Materials Project"}, "values": {"formation_energy_with_its_atom_put_in_its_element_eV": 0.7, "the_same_with_no_atom_moved_eV": 0.88, "element_as": "antiferromagnetic bcc Cr (space group Im-3m)", "change_of_net_moment_muB": 2.3}, "ground_state": {"method": "r²SCAN", "program": "dft", "energy_above_hull_meV_per_atom": 37, "magnetic_order": "antiferromagnetic"}, "notes_on_the_results": {"notes": ["Relaxing moves the nearest atoms: 2 Cr by 0.10 Å inwards on average; 4 Ge by 0.01 Å inwards on average.", "A learned potential (PET-OMat) gave DFT its first guess, and found no other low minimum by pushing the atoms around this vacancy.", "The crystal lies above a mixture that has elemental Cr, so Cr's chemical potential in it may be above the element's, which would raise the energy by as much.", "The remaining notes are on the crystal's structure and ground state.", "In its magnetic order, a distortion strains the crystal by up to 0.8% and shifts atoms by up to 0.01 Å, which is averaged out in the structure that is given."]}, "run_times": {"this_property": ["The learned potential PET-OMat, relaxations of a supercell with a vacancy (63 atoms, 1 defect position): 23 s on 16 vCPUs (AMD EPYC).", "r²SCAN relaxation in a fixed cell, 2 runs (3×3×3 k-mesh, spin-polarised): 3.2 min (63 atoms, 5 steps) and 7.4 min (64 atoms, 4 steps) on 16 vCPUs (AMD EPYC).", "r²SCAN single point, 2 runs (spin-polarised): 25 s (8 atoms, 1,568 k-points) and 1.9 min (63 atoms, 3×3×3 k-mesh) on 16 vCPUs (AMD EPYC).", "r²SCAN single point (8 atoms, 6×6×6 k-mesh, spin-polarised): 12 s on 4 vCPUs (AMD EPYC).", "r²SCAN single point (63 atoms, 196 k-points, spin-polarised): 4.2 min on 32 vCPUs (AMD EPYC).", "Together these used 5.8 vCPU-hours.", "Its runs, timed or not, include those on the perfect crystal, but not any shared ones behind its element's energy."]}}